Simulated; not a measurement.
{"formula": "ZnInGaSe3S", "space_group": "P1", "property": "electric field gradients and quadrupole couplings", "method": {"name": "r²SCAN+rVV10", "program": "dft", "known_error": "In our tests on 74 crystals, 83 quadrupole couplings of various elements lay typically 10% from the measured ones, and within 25% four times in five, though small ones can be far off."}, "notes": ["The gradients are for atoms at rest. Vzz is the tensor's principal value of largest size. A coupling is the size of eQVzz/h, for the isotope's tabulated quadrupole moment Q (Stone, IAEA, INDC(NDS)-0833, 2021). A site's number counts its element's sites in the structure's order.", "Spin–orbit coupling is left out, which can move the gradients at and beside In. In our tests it moved some heavy elements' by next to nothing, and Bi's in Bi₂Se₃ by over half.", "The remaining notes are on the crystal's structure and ground state.", "The gap in r²SCAN+rVV10 is typically 20 to 30% too narrow, by our tests."], "structure": {"cell": {"a": 5.647, "b": 5.648, "c": 6.715, "alpha": 65.14, "beta": 65.15, "gamma": 89.31}, "sites": [["Zn", "1a", 0, 0, 0], ["In", "1a", 0.5076, 0.4884, 0.004], ["Ga", "1a", 0.7571, 0.2443, 0.5103], ["Se", "1a", 0.1151, 0.0817, 0.2824], ["Se", "1a", 0.3762, 0.8862, 0.725], ["Se", "1a", 0.6166, 0.6255, 0.2828], ["S", "1a", 0.8935, 0.3619, 0.739]], "relaxed_in": "r²SCAN+rVV10", "starting_structure": "a calculated one from the Open Quantum Materials Database"}, "values": {"sites": {"Zn": {"Vzz_1e21_V_per_m2": -0.87, "asymmetry": 0.67, "isotope": "67Zn", "quadrupole_coupling_size_MHz": 2.58, "highest_NQR_line_MHz": 0.72}, "In": {"Vzz_1e21_V_per_m2": -0.98, "asymmetry": 0.7, "isotope": "115In", "quadrupole_coupling_size_MHz": 18.4, "highest_NQR_line_MHz": 2.93}, "Ga": {"Vzz_1e21_V_per_m2": 1.09, "asymmetry": 0.4, "Vzz_axis": "at 79° to its shortest bond (to S)", "isotope": "69Ga", "quadrupole_coupling_size_MHz": 4.49, "highest_NQR_line_MHz": 2.3}, "Se1": {"Vzz_1e21_V_per_m2": -18.2, "asymmetry": 0.44}, "Se2": {"Vzz_1e21_V_per_m2": -18.8, "asymmetry": 0.41}, "Se3": {"Vzz_1e21_V_per_m2": -18.7, "asymmetry": 0.45}, "S": {"Vzz_1e21_V_per_m2": -9.39, "asymmetry": 0.45, "isotope": "33S", "quadrupole_coupling_size_MHz": 15.8, "highest_NQR_line_MHz": 8.14}}}, "ground_state": {"method": "r²SCAN+rVV10", "program": "dft", "energy_above_hull_meV_per_atom": 12, "magnetic_order": "none"}, "notes_on_the_results": {"notes": ["By Löwdin's projections, Ga's p orbital along the axis of Vzz holds 0.59 electrons, and the two across it 0.57 each on average. These counts move charge from anions to cations, so they compare only between sites with like neighbours, and to about 0.03 electron. In our tests an imbalance of under 0.2 electron followed the gradient poorly."]}, "run_times": {"this_property": ["r²SCAN+rVV10 single point with electric field gradients (7 atoms, 294 k-points): 18 s on 16 vCPUs (AMD EPYC).", "r²SCAN+rVV10 single point (7 atoms, 294 k-points): 20 s on 16 vCPUs (AMD EPYC).", "Together these used 10 vCPU-minutes."]}}